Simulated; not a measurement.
{"formula": "Ba2CdS2I2", "space_group": "I4/mmm", "property": "relaxed structure and formation energy", "method": {"name": "r²SCAN+rVV10", "program": "dft"}, "notes": ["A learned potential took the relaxation's first steps, and DFT finished it. No distortion of lower symmetry was looked for, except any that an order of spins or orbitals brings, so the crystal may be unstable against one.", "The values with spin–orbit coupling rest on a further run, with no atom moved. All the others leave it out.", "The hull is built from a list of measured and predicted phases of these elements, in the same method. Most of those were relaxed by a learned potential and then loosely by DFT, which in a few left the potential's cell as it was.", "Our list of phases has no other structure of this formula, so none was compared."], "caution": "Some of these results are doubtful; see the notes after them.", "values": {"formation_energy_eV_per_atom": -1.825, "energy_above_hull_meV_per_atom": 14, "cohesive_energy_eV_per_atom": 3.94, "band_gap_eV": 0.51, "gap_is_direct": false, "least_direct_gap_eV": 2.23, "density_g_per_cm3": 5.08, "volume_Å3_per_atom": 32.93, "magnetic_order": "none", "formation_energy_with_spin_orbit_eV_per_atom": -1.817, "band_gap_with_spin_orbit_eV": 0.52, "least_direct_gap_with_spin_orbit_eV": 2.17, "dimensions_of_bonding": 3, "is_polar": false, "nearest_neighbours_Å": {"Cd–S": 2.55, "Ba–S": 3.24, "Cd–I": 3.26}, "neighbours": {"Ba": "4 S at 3.24 Å and 5 I (1 at 3.61 and 4 at 3.82 Å)", "Cd": "4 S at 2.55 Å and 2 I at 3.26 Å [CdS₄I₂ octahedron]", "S": "2 Cd at 2.55 Å (180° apart) and 4 Ba at 3.24 Å", "I": "1 Cd at 3.26 Å and 5 Ba (1 at 3.61 and 4 at 3.82 Å)"}, "shortest_distances_of_other_pairs_Å": {"Ba–Ba": 3.98}, "lowest_mixture_of_other_formulas": [{"formula": "Ba2CdS3", "space_group": "Pnma", "share_of_atoms": 0.429, "formation_energy_eV_per_atom": -1.934, "structure_is_from": "the Materials Project"}, {"formula": "BaI2", "space_group": "Pnma", "share_of_atoms": 0.429, "formation_energy_eV_per_atom": -2.096, "structure_is_from": "the Materials Project"}, {"formula": "CdS", "space_group": "P6_3mc", "share_of_atoms": 0.143, "formation_energy_eV_per_atom": -0.786, "structure_is_from": "the Materials Project"}], "energy_above_that_mixture_meV_per_atom": 14}, "structure": {"cell": {"a": 5.102, "c": 17.709}, "sites": [["Ba", "4e", 0, 0, 0.3876], ["Cd", "2a", 0, 0, 0], ["S", "4c", 0, 0.5, 0], ["I", "4e", 0, 0, 0.184]], "relaxed_in": "r²SCAN+rVV10", "before_relaxation": {"source": "a calculated one from the Alexandria database", "space_group": "I4/mmm", "cell": {"a": 5.171, "c": 18}, "sites": [["Ba", "4e", 0, 0, 0.3881], ["Cd", "2a", 0, 0, 0], ["S", "4c", 0, 0.5, 0], ["I", "4e", 0, 0, 0.1845]]}}, "notes_on_the_results": {"notes": ["With a gap as narrow as this crystal's, r²SCAN+rVV10 can put the wrong valley lowest, as it does in Ge.", "Through its 4 S and 5 I, Ba shares faces with 5 Ba and 4 Cd, edges with 4 Ba, and corners with 8 Ba and 1 Cd. Through its 4 S and 2 I, Cd shares faces with 8 Ba, and corners with 2 Ba and 4 Cd (Cd–S–Cd 180°).", "The formation energy is relative to bcc Ba, hcp Cd, orthorhombic S₈ and solid I₂.", "No moments survive from a start with parallel spins.", "The band gap is indirect, from the zone-boundary point k = (0.5, 0.5, 0) to the zone-boundary point k = (0, 0, 1). The least direct gap lies at the zone-boundary point k = (0, 0, 1). Here k is in the reciprocal axes of the conventional cell.", "At its size, the gap in r²SCAN+rVV10 is typically 20 to 40% too narrow, by our tests, and can be under half the real one."], "on_the_method": {"known_error": "On compounds with a large volume per atom in our tests, it missed measured formation enthalpies by 0.06 eV per atom and volumes by 1.7% on average. Its competing phases and elements may have used any of our builds. Put on one zero, their energies agreed within 0.13 meV per atom in nine of ten, but about one magnetic run in fifty ended in another state."}}, "run_times": {"relaxation_and_ground_state": ["The learned potential PET-MAD, first guess at the structure, which DFT may not use (7 atoms): 12 s on 4 vCPUs (AMD EPYC).", "r²SCAN+rVV10 single point, 4 runs (7 atoms): from 7 s (256 k-points) to 16 s (75 k-points, spin-polarised) on 4 vCPUs, summing to 46 s.", "r²SCAN+rVV10 relaxation (7 atoms, 72 k-points, 5 steps): 16 s on 4 vCPUs (Intel Xeon).", "r²SCAN+rVV10 single point with band energies, 2 runs (7 atoms, 100 k-points): 11 s (bands at 7 k-points) and 19 s (bands at 61 k-points) on 4 vCPUs (Intel Xeon).", "r²SCAN+rVV10+SOC single point with band energies (7 atoms, 75 k-points, bands at 9 k-points): 4 s on 16 vCPUs (AMD EPYC).", "Together these used 8.0 vCPU-minutes."]}}